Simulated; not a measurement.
{"material": "amorphous Sr₀.₈In₀.₂O₁.₁ on 4H-SiC", "family": "amorphous insulators on GaN and silicon carbide", "design": {"channel": "4H-SiC", "host": "Sr", "guest": "In", "share": 0.2, "nitrogen": 0}, "what": "one periodic stack of amorphous Sr₀.₈In₀.₂O₁.₁ and 4H-SiC(0001), with two interfaces", "formula": "In10Sr40C120H24O67Si120", "method": "Quenched from the melt with the learned potential PET-MAD, and partly relaxed in r²SCAN with the channel's inner planes held. The barriers use this stack's line-up, HSE06 edges for the channel, and dielectric-dependent PBE0 edges for the vibrating glass. The channel is two mirrored halves, whose backs are capped with hydrogen and face each other across a gap.", "check_against_measurements": {"summary": "Barriers for holes were compared with 18 photoemission values from three groups, mostly of simple oxides on GaN. A change of insulator within one group's values was 0.63 eV off, against 1.03 eV for predicting no change, but among the metal oxides alone it was hardly better than predicting no change. Barriers for electrons failed the same check (1.6 eV off, no better than no change), and oxynitrides, the interface's own dipole and the other properties are unchecked.", "properties": {"barrier for holes": {"bar": "missed, with an error in a change of 0.63 eV, where 0.5 was allowed and predicting no change gives 1.03", "least_change_taken_as_resolved": "0.65 eV"}}, "failed": {"barrier for electrons": "an error in a change of 1.63 eV, against a bar of 0.50 and 1.60 for predicting no change"}}, "known_limit": "Against 12 measured cases on GaN and SiC, ten of this method's conduction edges were within about 0.8 eV, as often high as low. MgO's was about 3 eV too low, and that of an oxide of Al and Ti 1.5 eV too high. So a change in the barrier for electrons between insulators was no better than predicting none.", "caveats": ["By our own rule, a cell is partly crystallised if its cations' strongest Bragg peak is over half a perfect crystal's. Glassy ones have 0.15 to 0.4 of it, and some lie between.", "The hybrid's gaps of these glasses can miss those of real films by about 2 eV either way. Silica's is 9.9 eV against a measured 8.9 (Afanas'ev and Stesmans, 2000), and MgO's barriers on GaN are 2.3 eV for holes and 0.1 for electrons, against a measured 1.2 and 2.8 (Supardan and colleagues, 2019)."], "quench_ps": 13.8, "partly_crystallised": false, "strongest_bragg_peak_of_the_cations": 0.359, "barriers_ev": {"electrons": -0.568, "holes": 1.596}, "r2scan_gap_at_one_k_point_ev": 0.374, "largest_force_left_ev_angstrom": 0.057, "structure_from_learned_potential": {"lattice_angstrom": [[9.228, 5.328, 0.0], [-9.228, 5.328, 0.0], [0.0, 0.0, 51.9]], "sites_fractional": [["Si", 0.0022, 0.5054, 0.53], ["Si", 0.1682, 0.8359, 0.5196], ["Si", 0.0065, 0.0026, 0.5299], ["Si", 0.1616, 0.3313, 0.5296], ["Si", 0.3344, 0.6776, 0.5285], ["Si", 0.3317, 0.1703, 0.5277], ["Si", 0.4934, 0.4996, 0.5289], ["Si", 0.6647, 0.8309, 0.5302], ["Si", 0.5058, 0.008, 0.5281], ["Si", 0.6674, 0.3371, 0.5297], ["Si", 0.834, 0.6677, 0.5304], ["Si", 0.8332, 0.1661, 0.5303], ["C", 0.1659, 0.6678, 0.5149], ["C", 0.3357, 0.0038, 0.5155], ["C", 0.1664, 0.1685, 0.5157], ["C", 0.3288, 0.5039, 0.5168], ["C", 0.5032, 0.8389, 0.5162], ["C", 0.5004, 0.3351, 0.5163], ["C", 0.6664, 0.6659, 0.5171], ["C", 0.8352, 0.9992, 0.5177], ["C", 0.6704, 0.1724, 0.5163], ["C", 0.8343, 0.5027, 0.5172], ["C", 0.9992, 0.8339, 0.516], ["C", 0.998, 0.3357, 0.5171], ["Si", 0.1662, 0.6652, 0.4786], ["Si", 0.3347, 0.0015, 0.4786], ["Si", 0.1662, 0.1676, 0.4797], ["Si", 0.3325, 0.5006, 0.4802], ["Si", 0.5015, 0.8343, 0.4799], ["Si", 0.5004, 0.3342, 0.48], ["Si", 0.6665, 0.6663, 0.4804], ["Si", 0.8336, 0.0002, 0.4807], ["Si", 0.6683, 0.1681, 0.48], ["Si", 0.8327, 0.4997, 0.4804], ["Si", 0.9983, 0.8332, 0.479], ["Si", 0.9991, 0.3334, 0.4805], ["C", 0.1667, 0.5, 0.4675], ["C", 0.3333, 0.8333, 0.4675], ["C", 0.1667, 1.0, 0.4675], ["C", 0.3333, 0.3333, 0.4675], ["C", 0.5, 0.6667, 0.4675], ["C", 0.5, 0.1667, 0.4675], ["C", 0.6667, 0.5, 0.4675], ["C", 0.8333, 0.8333, 0.4675], ["C", 0.6667, 1.0, 0.4675], ["C", 0.8333, 0.3333, 0.4675], ["C", 0.0, 0.6667, 0.4675], ["C", 0.0, 0.1667, 0.4675], ["Si", 0.1667, 0.5, 0.431], ["Si", 0.3333, 0.8333, 0.431], ["Si", 0.1667, 1.0, 0.431], ["Si", 0.3333, 0.3333, 0.431], ["Si", 0.5, 0.6667, 0.431], ["Si", 0.5, 0.1667, 0.431], ["Si", 0.6667, 0.5, 0.431], ["Si", 0.8333, 0.8333, 0.431], ["Si", 0.6667, 1.0, 0.431], ["Si", 0.8333, 0.3333, 0.431], ["Si", 0.0, 0.6667, 0.431], ["Si", 0.0, 0.1667, 0.431], ["C", 0.1667, 0.6667, 0.4188], ["C", 0.3333, 0.0, 0.4188], ["C", 0.1667, 0.1667, 0.4188], ["C", 0.3333, 0.5, 0.4188], ["C", 0.5, 0.8333, 0.4188], ["C", 0.5, 0.3333, 0.4188], ["C", 0.6667, 0.6667, 0.4188], ["C", 0.8333, 0.0, 0.4188], ["C", 0.6667, 0.1667, 0.4188], ["C", 0.8333, 0.5, 0.4188], ["C", 0.0, 0.8333, 0.4188], ["C", 0.0, 0.3333, 0.4188], ["Si", 0.1667, 0.6667, 0.3825], ["Si", 0.3333, 0.0, 0.3825], ["Si", 0.1667, 0.1667, 0.3825], ["Si", 0.3333, 0.5, 0.3825], ["Si", 0.5, 0.8333, 0.3825], ["Si", 0.5, 0.3333, 0.3825], ["Si", 0.6667, 0.6667, 0.3825], ["Si", 0.8333, 0.0, 0.3825], ["Si", 0.6667, 0.1667, 0.3825], ["Si", 0.8333, 0.5, 0.3825], ["Si", 0.0, 0.8333, 0.3825], ["Si", 0.0, 0.3333, 0.3825], ["C", 1.0, 0.5, 0.3705], ["C", 0.1667, 0.8333, 0.3705], ["C", 0.0, 0.0, 0.3705], ["C", 0.1667, 0.3333, 0.3705], ["C", 0.3333, 0.6667, 0.3705], ["C", 0.3333, 0.1667, 0.3705], ["C", 0.5, 0.5, 0.3705], ["C", 0.6667, 0.8333, 0.3705], ["C", 0.5, 1.0, 0.3705], ["C", 0.6667, 0.3333, 0.3705], ["C", 0.8333, 0.6667, 0.3705], ["C", 0.8333, 0.1667, 0.3705], ["Si", 1.0, 0.5, 0.334], ["Si", 0.1667, 0.8333, 0.334], ["Si", 0.0, 0.0, 0.334], ["Si", 0.1667, 0.3333, 0.334], ["Si", 0.3333, 0.6667, 0.334], ["Si", 0.3333, 0.1667, 0.334], ["Si", 0.5, 0.5, 0.334], ["Si", 0.6667, 0.8333, 0.334], ["Si", 0.5, 1.0, 0.334], ["Si", 0.6667, 0.3333, 0.334], ["Si", 0.8333, 0.6667, 0.334], ["Si", 0.8333, 0.1667, 0.334], ["C", 0.1667, 0.6667, 0.3218], ["C", 0.3333, 0.0, 0.3218], ["C", 0.1667, 0.1667, 0.3218], ["C", 0.3333, 0.5, 0.3218], ["C", 0.5, 0.8333, 0.3218], ["C", 0.5, 0.3333, 0.3218], ["C", 0.6667, 0.6667, 0.3218], ["C", 0.8333, 0.0, 0.3218], ["C", 0.6667, 0.1667, 0.3218], ["C", 0.8333, 0.5, 0.3218], ["C", 0.0, 0.8333, 0.3218], ["C", 0.0, 0.3333, 0.3218], ["H", 0.1667, 0.6667, 0.3012], ["H", 0.3333, 0.0, 0.3012], ["H", 0.1667, 0.1667, 0.3012], ["H", 0.3333, 0.5, 0.3012], ["H", 0.5, 0.8333, 0.3012], ["H", 0.5, 0.3333, 0.3012], ["H", 0.6667, 0.6667, 0.3012], ["H", 0.8333, 0.0, 0.3012], ["H", 0.6667, 0.1667, 0.3012], ["H", 0.8333, 0.5, 0.3012], ["H", 0.0, 0.8333, 0.3012], ["H", 0.0, 0.3333, 0.3012], ["Si", 0.0027, 0.5018, 0.9987], ["Si", 0.1662, 0.8325, 0.0078], ["Si", 0.0029, 0.001, 0.9996], ["Si", 0.1638, 0.3315, 0.9997], ["Si", 0.3409, 0.6721, 0.9985], ["Si", 0.3293, 0.1682, 0.9981], ["Si", 0.4998, 0.5017, 0.008], ["Si", 0.6745, 0.8393, 0.9992], ["Si", 0.4988, 0.9989, 0.9979], ["Si", 0.6691, 0.3371, 0.999], ["Si", 0.8328, 0.663, 0.9993], ["Si", 0.8316, 0.1696, 0.9968], ["C", 0.1716, 0.6677, 0.0122], ["C", 0.3332, 0.0031, 0.0115], ["C", 0.1671, 0.1672, 0.0121], ["C", 0.3317, 0.5014, 0.0122], ["C", 0.5044, 0.8363, 0.0115], ["C", 0.4977, 0.3319, 0.0119], ["C", 0.6691, 0.6683, 0.0125], ["C", 0.8384, 0.0048, 0.0115], ["C", 0.6637, 0.1669, 0.0111], ["C", 0.8358, 0.5009, 0.0121], ["C", 0.9976, 0.8315, 0.0125], ["C", 0.9998, 0.3347, 0.0114], ["Si", 0.1675, 0.666, 0.049], ["Si", 0.3343, 0.0016, 0.0488], ["Si", 0.1662, 0.1667, 0.0483], ["Si", 0.3323, 0.5004, 0.0491], ["Si", 0.5015, 0.8348, 0.0479], ["Si", 0.4994, 0.332, 0.0489], ["Si", 0.6677, 0.6676, 0.0492], ["Si", 0.8343, 0.0022, 0.0478], ["Si", 0.667, 0.1665, 0.0475], ["Si", 0.8338, 0.4994, 0.0481], ["Si", 0.9987, 0.8329, 0.0492], ["Si", 0.9986, 0.3325, 0.0477], ["C", 0.1667, 0.5, 0.0605], ["C", 0.3333, 0.8333, 0.0605], ["C", 0.1667, 1.0, 0.0605], ["C", 0.3333, 0.3333, 0.0605], ["C", 0.5, 0.6667, 0.0605], ["C", 0.5, 0.1667, 0.0605], ["C", 0.6667, 0.5, 0.0605], ["C", 0.8333, 0.8333, 0.0605], ["C", 0.6667, 1.0, 0.0605], ["C", 0.8333, 0.3333, 0.0605], ["C", 0.0, 0.6667, 0.0605], ["C", 0.0, 0.1667, 0.0605], ["Si", 0.1667, 0.5, 0.097], ["Si", 0.3333, 0.8333, 0.097], ["Si", 0.1667, 1.0, 0.097], ["Si", 0.3333, 0.3333, 0.097], ["Si", 0.5, 0.6667, 0.097], ["Si", 0.5, 0.1667, 0.097], ["Si", 0.6667, 0.5, 0.097], ["Si", 0.8333, 0.8333, 0.097], ["Si", 0.6667, 1.0, 0.097], ["Si", 0.8333, 0.3333, 0.097], ["Si", 0.0, 0.6667, 0.097], ["Si", 0.0, 0.1667, 0.097], ["C", 0.1667, 0.6667, 0.1092], ["C", 0.3333, 0.0, 0.1092], ["C", 0.1667, 0.1667, 0.1092], ["C", 0.3333, 0.5, 0.1092], ["C", 0.5, 0.8333, 0.1092], ["C", 0.5, 0.3333, 0.1092], ["C", 0.6667, 0.6667, 0.1092], ["C", 0.8333, 0.0, 0.1092], ["C", 0.6667, 0.1667, 0.1092], ["C", 0.8333, 0.5, 0.1092], ["C", 0.0, 0.8333, 0.1092], ["C", 0.0, 0.3333, 0.1092], ["Si", 0.1667, 0.6667, 0.1455], ["Si", 0.3333, 0.0, 0.1455], ["Si", 0.1667, 0.1667, 0.1455], ["Si", 0.3333, 0.5, 0.1455], ["Si", 0.5, 0.8333, 0.1455], ["Si", 0.5, 0.3333, 0.1455], ["Si", 0.6667, 0.6667, 0.1455], ["Si", 0.8333, 0.0, 0.1455], ["Si", 0.6667, 0.1667, 0.1455], ["Si", 0.8333, 0.5, 0.1455], ["Si", 0.0, 0.8333, 0.1455], ["Si", 0.0, 0.3333, 0.1455], ["C", 1.0, 0.5, 0.1576], ["C", 0.1667, 0.8333, 0.1576], ["C", 0.0, 0.0, 0.1576], ["C", 0.1667, 0.3333, 0.1576], ["C", 0.3333, 0.6667, 0.1576], ["C", 0.3333, 0.1667, 0.1576], ["C", 0.5, 0.5, 0.1576], ["C", 0.6667, 0.8333, 0.1576], ["C", 0.5, 1.0, 0.1576], ["C", 0.6667, 0.3333, 0.1576], ["C", 0.8333, 0.6667, 0.1576], ["C", 0.8333, 0.1667, 0.1576], ["Si", 1.0, 0.5, 0.1941], ["Si", 0.1667, 0.8333, 0.1941], ["Si", 0.0, 0.0, 0.1941], ["Si", 0.1667, 0.3333, 0.1941], ["Si", 0.3333, 0.6667, 0.1941], ["Si", 0.3333, 0.1667, 0.1941], ["Si", 0.5, 0.5, 0.1941], ["Si", 0.6667, 0.8333, 0.1941], ["Si", 0.5, 1.0, 0.1941], ["Si", 0.6667, 0.3333, 0.1941], ["Si", 0.8333, 0.6667, 0.1941], ["Si", 0.8333, 0.1667, 0.1941], ["C", 0.1667, 0.6667, 0.2062], ["C", 0.3333, 0.0, 0.2062], ["C", 0.1667, 0.1667, 0.2062], ["C", 0.3333, 0.5, 0.2062], ["C", 0.5, 0.8333, 0.2062], ["C", 0.5, 0.3333, 0.2062], ["C", 0.6667, 0.6667, 0.2062], ["C", 0.8333, 0.0, 0.2062], ["C", 0.6667, 0.1667, 0.2062], ["C", 0.8333, 0.5, 0.2062], ["C", 0.0, 0.8333, 0.2062], ["C", 0.0, 0.3333, 0.2062], ["H", 0.1667, 0.6667, 0.2268], ["H", 0.3333, 0.0, 0.2268], ["H", 0.1667, 0.1667, 0.2268], ["H", 0.3333, 0.5, 0.2268], ["H", 0.5, 0.8333, 0.2268], ["H", 0.5, 0.3333, 0.2268], ["H", 0.6667, 0.6667, 0.2268], ["H", 0.8333, 0.0, 0.2268], ["H", 0.6667, 0.1667, 0.2268], ["H", 0.8333, 0.5, 0.2268], ["H", 0.0, 0.8333, 0.2268], ["H", 0.0, 0.3333, 0.2268], ["Sr", 0.9741, 0.3392, 0.8149], ["O", 0.2656, 0.2038, 0.7866], ["O", 0.9825, 0.0382, 0.9186], ["O", 0.6513, 0.8185, 0.5614], ["In", 0.4262, 0.6823, 0.8173], ["Sr", 0.348, 0.6629, 0.7009], ["O", 0.0165, 0.1646, 0.8527], ["O", 0.4717, 0.9837, 0.9673], ["Sr", 0.2584, 0.9345, 0.6461], ["O", 0.3255, 0.1598, 0.5587], ["O", 0.6643, 0.6987, 0.9231], ["O", 0.8047, 0.8849, 0.7414], ["Sr", 0.4782, 0.0481, 0.7141], ["O", 0.1156, 0.6867, 0.6272], ["In", 0.1547, 0.1762, 0.942], ["O", 0.0199, 0.8653, 0.6771], ["O", 0.749, 0.2685, 0.7112], ["O", 0.8293, 0.6224, 0.7082], ["O", 0.1634, 0.2794, 0.7245], ["Sr", 0.2205, 0.4638, 0.8756], ["O", 0.2731, 0.7865, 0.7314], ["O", 0.0223, 0.5234, 0.9683], ["O", 0.4663, 0.9111, 0.671], ["O", 0.6308, 0.0174, 0.9034], ["Sr", 0.0841, 0.7026, 0.8115], ["O", 0.1137, 0.5318, 0.6791], ["O", 0.8488, 0.1076, 0.7911], ["In", 0.1002, 0.4914, 0.6391], ["O", 0.8166, 0.7458, 0.8564], ["In", 0.5508, 0.7998, 0.6469], ["Sr", 0.0595, 0.926, 0.8813], ["O", 0.9966, 0.4224, 0.9006], ["O", 0.4814, 0.3106, 0.6943], ["O", 0.6818, 0.9787, 0.6238], ["Sr", 0.7764, 0.8218, 0.6978], ["Sr", 0.9304, 0.6097, 0.6647], ["Sr", 0.3176, 0.0067, 0.7734], ["Sr", 0.1822, 0.503, 0.9357], ["O", 0.4097, 0.6171, 0.7472], ["O", 0.621, 0.702, 0.8003], ["O", 0.8284, 0.1587, 0.5616], ["O", 0.4558, 0.4361, 0.8558], ["O", 0.3227, 0.7044, 0.5589], ["Sr", 0.2249, 0.907, 0.9428], ["Sr", 0.7798, 0.6834, 0.7643], ["In", 0.6715, 0.4148, 0.7145], ["O", 0.6349, 0.3803, 0.9145], ["O", 0.0371, 0.8335, 0.7744], ["In", 0.8603, 0.8355, 0.94], ["O", 0.2921, 0.3462, 0.9178], ["O", 0.0257, 0.9918, 0.5606], ["O", 0.545, 0.6648, 0.6758], ["O", 0.0342, 0.4903, 0.7746], ["O", 0.227, 0.1679, 0.6621], ["O", 0.9946, 0.7648, 0.9199], ["Sr", 0.6073, 0.8842, 0.7664], ["Sr", 0.8667, 0.519, 0.9353], ["Sr", 0.8417, 0.9756, 0.5881], ["Sr", 0.296, 0.5163, 0.5847], ["Sr", 0.6727, 0.54, 0.8284], ["O", 0.3064, 0.0256, 0.9047], ["Sr", 0.8629, 0.3494, 0.5883], ["O", 0.3449, 0.6676, 0.9678], ["O", 0.8306, 0.6676, 0.9686], ["Sr", 0.5936, 0.6847, 0.8798], ["O", 0.5074, 0.0287, 0.5588], ["O", 0.3257, 0.1675, 0.9666], ["Sr", 0.7694, 0.2834, 0.7615], ["O", 0.6678, 0.3429, 0.562], ["O", 0.2638, 0.0625, 0.7297], ["Sr", 0.414, 0.4175, 0.6472], ["Sr", 0.3952, 0.8832, 0.8768], ["O", 0.3482, 0.9909, 0.6045], ["Sr", 0.4314, 0.2686, 0.8897], ["In", 0.2556, 0.1897, 0.701], ["Sr", 0.984, 0.297, 0.6998], ["O", 0.8206, 0.1737, 0.9663], ["O", 0.6924, 0.8352, 0.969], ["Sr", 0.5324, 0.4681, 0.9446], ["O", 0.0198, 0.5301, 0.561], ["O", 0.3393, 0.7787, 0.7926], ["In", 0.0079, 0.0242, 0.6536], ["O", 0.2327, 0.4971, 0.8274], ["O", 0.4927, 0.6499, 0.6173], ["Sr", 0.3868, 0.3815, 0.7537], ["O", 0.8509, 0.6794, 0.5616], ["O", 0.1797, 0.3695, 0.624], ["O", 0.1746, 0.3336, 0.9688], ["O", 0.1492, 0.3139, 0.5605], ["Sr", 0.0711, 0.8129, 0.7241], ["O", 0.662, 0.3563, 0.9687], ["O", 0.3556, 0.6731, 0.9023], ["Sr", 0.9368, 0.5836, 0.8729], ["Sr", 0.708, 0.1457, 0.6559], ["Sr", 0.2484, 0.2739, 0.8278], ["Sr", 0.197, 0.1797, 0.5938], ["Sr", 0.5357, 0.8255, 0.9355], ["O", 0.4732, 0.4896, 0.5597], ["Sr", 0.4888, 0.8682, 0.5899], ["O", 0.8738, 0.0696, 0.6755], ["O", 0.4806, 0.3268, 0.6104], ["Sr", 0.8802, 0.1582, 0.8928], ["Sr", 0.7981, 0.9374, 0.8288], ["Sr", 0.0946, 0.7931, 0.5837], ["Sr", 0.0247, 0.0758, 0.7627], ["In", 0.4838, 0.179, 0.5836], ["O", 0.6397, 0.4239, 0.7543], ["O", 0.0222, 0.9578, 0.6176], ["O", 0.5438, 0.8238, 0.8465], ["O", 0.5517, 0.0676, 0.7569], ["In", 0.2361, 0.6346, 0.7605], ["O", 0.024, 0.9899, 0.9686], ["O", 0.8709, 0.3779, 0.6382], ["Sr", 0.6286, 0.1725, 0.9369], ["O", 0.1507, 0.7888, 0.8562], ["O", 0.8695, 0.4843, 0.83], ["Sr", 0.6453, 0.5676, 0.5896]]}, "structure_after_r2scan": {"lattice_angstrom": [[9.228, 5.328, 0.0], [-9.228, 5.328, 0.0], [0.0, 0.0, 51.9]], "sites_fractional": [["Si", 0.0012, 0.5024, 0.5293], ["Si", 0.1674, 0.8343, 0.5193], ["Si", 0.0052, 0.9998, 0.5293], ["Si", 0.1603, 0.3271, 0.529], ["Si", 0.3331, 0.6743, 0.528], ["Si", 0.3317, 0.1684, 0.5272], ["Si", 0.491, 0.4976, 0.5288], ["Si", 0.6641, 0.8294, 0.53], ["Si", 0.5046, 0.0046, 0.5278], ["Si", 0.6652, 0.3345, 0.529], ["Si", 0.8319, 0.6639, 0.53], ["Si", 0.8323, 0.1659, 0.53], ["C", 0.165, 0.6664, 0.5148], ["C", 0.3352, 0.0018, 0.5153], ["C", 0.1657, 0.1655, 0.5154], ["C", 0.3271, 0.501, 0.5165], ["C", 0.5023, 0.8364, 0.5161], ["C", 0.4991, 0.3342, 0.5161], ["C", 0.6648, 0.664, 0.5172], ["C", 0.8343, 0.9983, 0.5178], ["C", 0.6687, 0.17, 0.5161], ["C", 0.8332, 0.5, 0.5169], ["C", 0.9978, 0.8311, 0.5158], ["C", 0.9976, 0.3335, 0.5168], ["Si", 0.166, 0.6652, 0.4785], ["Si", 0.3346, 0.001, 0.4785], ["Si", 0.1661, 0.1671, 0.4796], ["Si", 0.3322, 0.5001, 0.4802], ["Si", 0.5015, 0.8339, 0.4799], ["Si", 0.5002, 0.3342, 0.4799], ["Si", 0.6661, 0.6657, 0.4805], ["Si", 0.8336, 0.0001, 0.4807], ["Si", 0.668, 0.1676, 0.48], ["Si", 0.8325, 0.4991, 0.4803], ["Si", 0.9983, 0.8326, 0.4789], ["Si", 0.9988, 0.333, 0.4803], ["C", 0.1667, 0.5, 0.4675], ["C", 0.3333, 0.8333, 0.4675], ["C", 0.1667, 1.0, 0.4675], ["C", 0.3333, 0.3333, 0.4675], ["C", 0.5, 0.6667, 0.4675], ["C", 0.5, 0.1667, 0.4675], ["C", 0.6667, 0.5, 0.4675], ["C", 0.8333, 0.8333, 0.4675], ["C", 0.6667, 1.0, 0.4675], ["C", 0.8333, 0.3333, 0.4675], ["C", 0.0, 0.6667, 0.4675], ["C", 0.0, 0.1667, 0.4675], ["Si", 0.1667, 0.5, 0.431], ["Si", 0.3333, 0.8333, 0.431], ["Si", 0.1667, 1.0, 0.431], ["Si", 0.3333, 0.3333, 0.431], ["Si", 0.5, 0.6667, 0.431], ["Si", 0.5, 0.1667, 0.431], ["Si", 0.6667, 0.5, 0.431], ["Si", 0.8333, 0.8333, 0.431], ["Si", 0.6667, 1.0, 0.431], ["Si", 0.8333, 0.3333, 0.431], ["Si", 0.0, 0.6667, 0.431], ["Si", 0.0, 0.1667, 0.431], ["C", 0.1667, 0.6667, 0.4188], ["C", 0.3333, 0.0, 0.4188], ["C", 0.1667, 0.1667, 0.4188], ["C", 0.3333, 0.5, 0.4188], ["C", 0.5, 0.8333, 0.4188], ["C", 0.5, 0.3333, 0.4188], ["C", 0.6667, 0.6667, 0.4188], ["C", 0.8333, 0.0, 0.4188], ["C", 0.6667, 0.1667, 0.4188], ["C", 0.8333, 0.5, 0.4188], ["C", 0.0, 0.8333, 0.4188], ["C", 0.0, 0.3333, 0.4188], ["Si", 0.1667, 0.6667, 0.3825], ["Si", 0.3333, 0.0, 0.3825], ["Si", 0.1667, 0.1667, 0.3825], ["Si", 0.3333, 0.5, 0.3825], ["Si", 0.5, 0.8333, 0.3825], ["Si", 0.5, 0.3333, 0.3825], ["Si", 0.6667, 0.6667, 0.3825], ["Si", 0.8333, 0.0, 0.3825], ["Si", 0.6667, 0.1667, 0.3825], ["Si", 0.8333, 0.5, 0.3825], ["Si", 0.0, 0.8333, 0.3825], ["Si", 0.0, 0.3333, 0.3825], ["C", 1.0, 0.5, 0.3705], ["C", 0.1667, 0.8333, 0.3705], ["C", 0.0, 0.0, 0.3705], ["C", 0.1667, 0.3333, 0.3705], ["C", 0.3333, 0.6667, 0.3705], ["C", 0.3333, 0.1667, 0.3705], ["C", 0.5, 0.5, 0.3705], ["C", 0.6667, 0.8333, 0.3705], ["C", 0.5, 1.0, 0.3705], ["C", 0.6667, 0.3333, 0.3705], ["C", 0.8333, 0.6667, 0.3705], ["C", 0.8333, 0.1667, 0.3705], ["Si", 1.0, 0.5, 0.334], ["Si", 0.1667, 0.8333, 0.334], ["Si", 0.0, 0.0, 0.334], ["Si", 0.1667, 0.3333, 0.334], ["Si", 0.3333, 0.6667, 0.334], ["Si", 0.3333, 0.1667, 0.334], ["Si", 0.5, 0.5, 0.334], ["Si", 0.6667, 0.8333, 0.334], ["Si", 0.5, 1.0, 0.334], ["Si", 0.6667, 0.3333, 0.334], ["Si", 0.8333, 0.6667, 0.334], ["Si", 0.8333, 0.1667, 0.334], ["C", 0.1667, 0.6667, 0.3218], ["C", 0.3333, 0.0, 0.3218], ["C", 0.1667, 0.1667, 0.3218], ["C", 0.3333, 0.5, 0.3218], ["C", 0.5, 0.8333, 0.3218], ["C", 0.5, 0.3333, 0.3218], ["C", 0.6667, 0.6667, 0.3218], ["C", 0.8333, 0.0, 0.3218], ["C", 0.6667, 0.1667, 0.3218], ["C", 0.8333, 0.5, 0.3218], ["C", 0.0, 0.8333, 0.3218], ["C", 0.0, 0.3333, 0.3218], ["H", 0.1667, 0.6667, 0.3012], ["H", 0.3333, 0.0, 0.3012], ["H", 0.1667, 0.1667, 0.3012], ["H", 0.3333, 0.5, 0.3012], ["H", 0.5, 0.8333, 0.3012], ["H", 0.5, 0.3333, 0.3012], ["H", 0.6667, 0.6667, 0.3012], ["H", 0.8333, 0.0, 0.3012], ["H", 0.6667, 0.1667, 0.3012], ["H", 0.8333, 0.5, 0.3012], ["H", 0.0, 0.8333, 0.3012], ["H", 0.0, 0.3333, 0.3012], ["Si", 0.0016, 0.5004, 0.9986], ["Si", 0.1655, 0.8311, 0.0077], ["Si", 0.0015, 0.9986, 0.9997], ["Si", 0.1641, 0.3302, 0.9996], ["Si", 0.3387, 0.6699, 0.9983], ["Si", 0.3279, 0.1656, 0.9976], ["Si", 0.4997, 0.501, 0.008], ["Si", 0.6729, 0.8378, 0.999], ["Si", 0.4989, 0.9967, 0.9975], ["Si", 0.6686, 0.3344, 0.9988], ["Si", 0.8316, 0.6609, 0.9998], ["Si", 0.834, 0.1681, 0.9969], ["C", 0.17, 0.6663, 0.0121], ["C", 0.3333, 0.0015, 0.0111], ["C", 0.1664, 0.1655, 0.0119], ["C", 0.3314, 0.5, 0.012], ["C", 0.5031, 0.8342, 0.0112], ["C", 0.4974, 0.3308, 0.0114], ["C", 0.6682, 0.6676, 0.0125], ["C", 0.8373, 0.0026, 0.0115], ["C", 0.6644, 0.1651, 0.0107], ["C", 0.8345, 0.4984, 0.0121], ["C", 0.9972, 0.8301, 0.0126], ["C", 0.0005, 0.3339, 0.0114], ["Si", 0.1673, 0.666, 0.049], ["Si", 0.334, 0.001, 0.0487], ["Si", 0.1659, 0.1664, 0.0481], ["Si", 0.3323, 0.5003, 0.049], ["Si", 0.5013, 0.8344, 0.0477], ["Si", 0.4992, 0.332, 0.0488], ["Si", 0.6673, 0.6674, 0.0492], ["Si", 0.8341, 0.0018, 0.0477], ["Si", 0.6672, 0.166, 0.0473], ["Si", 0.8337, 0.4988, 0.0481], ["Si", 0.9988, 0.8325, 0.0493], ["Si", 0.9987, 0.3323, 0.0476], ["C", 0.1667, 0.5, 0.0605], ["C", 0.3333, 0.8333, 0.0605], ["C", 0.1667, 1.0, 0.0605], ["C", 0.3333, 0.3333, 0.0605], ["C", 0.5, 0.6667, 0.0605], ["C", 0.5, 0.1667, 0.0605], ["C", 0.6667, 0.5, 0.0605], ["C", 0.8333, 0.8333, 0.0605], ["C", 0.6667, 1.0, 0.0605], ["C", 0.8333, 0.3333, 0.0605], ["C", 0.0, 0.6667, 0.0605], ["C", 0.0, 0.1667, 0.0605], ["Si", 0.1667, 0.5, 0.097], ["Si", 0.3333, 0.8333, 0.097], ["Si", 0.1667, 1.0, 0.097], ["Si", 0.3333, 0.3333, 0.097], ["Si", 0.5, 0.6667, 0.097], ["Si", 0.5, 0.1667, 0.097], ["Si", 0.6667, 0.5, 0.097], ["Si", 0.8333, 0.8333, 0.097], ["Si", 0.6667, 1.0, 0.097], ["Si", 0.8333, 0.3333, 0.097], ["Si", 0.0, 0.6667, 0.097], ["Si", 0.0, 0.1667, 0.097], ["C", 0.1667, 0.6667, 0.1092], ["C", 0.3333, 0.0, 0.1092], ["C", 0.1667, 0.1667, 0.1092], ["C", 0.3333, 0.5, 0.1092], ["C", 0.5, 0.8333, 0.1092], ["C", 0.5, 0.3333, 0.1092], ["C", 0.6667, 0.6667, 0.1092], ["C", 0.8333, 0.0, 0.1092], ["C", 0.6667, 0.1667, 0.1092], ["C", 0.8333, 0.5, 0.1092], ["C", 0.0, 0.8333, 0.1092], ["C", 0.0, 0.3333, 0.1092], ["Si", 0.1667, 0.6667, 0.1455], ["Si", 0.3333, 0.0, 0.1455], ["Si", 0.1667, 0.1667, 0.1455], ["Si", 0.3333, 0.5, 0.1455], ["Si", 0.5, 0.8333, 0.1455], ["Si", 0.5, 0.3333, 0.1455], ["Si", 0.6667, 0.6667, 0.1455], ["Si", 0.8333, 0.0, 0.1455], ["Si", 0.6667, 0.1667, 0.1455], ["Si", 0.8333, 0.5, 0.1455], ["Si", 0.0, 0.8333, 0.1455], ["Si", 0.0, 0.3333, 0.1455], ["C", 1.0, 0.5, 0.1576], ["C", 0.1667, 0.8333, 0.1576], ["C", 0.0, 0.0, 0.1576], ["C", 0.1667, 0.3333, 0.1576], ["C", 0.3333, 0.6667, 0.1576], ["C", 0.3333, 0.1667, 0.1576], ["C", 0.5, 0.5, 0.1576], ["C", 0.6667, 0.8333, 0.1576], ["C", 0.5, 1.0, 0.1576], ["C", 0.6667, 0.3333, 0.1576], ["C", 0.8333, 0.6667, 0.1576], ["C", 0.8333, 0.1667, 0.1576], ["Si", 1.0, 0.5, 0.1941], ["Si", 0.1667, 0.8333, 0.1941], ["Si", 0.0, 0.0, 0.1941], ["Si", 0.1667, 0.3333, 0.1941], ["Si", 0.3333, 0.6667, 0.1941], ["Si", 0.3333, 0.1667, 0.1941], ["Si", 0.5, 0.5, 0.1941], ["Si", 0.6667, 0.8333, 0.1941], ["Si", 0.5, 1.0, 0.1941], ["Si", 0.6667, 0.3333, 0.1941], ["Si", 0.8333, 0.6667, 0.1941], ["Si", 0.8333, 0.1667, 0.1941], ["C", 0.1667, 0.6667, 0.2062], ["C", 0.3333, 0.0, 0.2062], ["C", 0.1667, 0.1667, 0.2062], ["C", 0.3333, 0.5, 0.2062], ["C", 0.5, 0.8333, 0.2062], ["C", 0.5, 0.3333, 0.2062], ["C", 0.6667, 0.6667, 0.2062], ["C", 0.8333, 0.0, 0.2062], ["C", 0.6667, 0.1667, 0.2062], ["C", 0.8333, 0.5, 0.2062], ["C", 0.0, 0.8333, 0.2062], ["C", 0.0, 0.3333, 0.2062], ["H", 0.1667, 0.6667, 0.2268], ["H", 0.3333, 0.0, 0.2268], ["H", 0.1667, 0.1667, 0.2268], ["H", 0.3333, 0.5, 0.2268], ["H", 0.5, 0.8333, 0.2268], ["H", 0.5, 0.3333, 0.2268], ["H", 0.6667, 0.6667, 0.2268], ["H", 0.8333, 0.0, 0.2268], ["H", 0.6667, 0.1667, 0.2268], ["H", 0.8333, 0.5, 0.2268], ["H", 0.0, 0.8333, 0.2268], ["H", 0.0, 0.3333, 0.2268], ["Sr", 0.9555, 0.2889, 0.8155], ["O", 0.2465, 0.1456, 0.7872], ["O", 0.9741, 0.0219, 0.9181], ["O", 0.6526, 0.8184, 0.5614], ["In", 0.4116, 0.6364, 0.8178], ["Sr", 0.3311, 0.5512, 0.7047], ["O", 0.992, 0.125, 0.8502], ["O", 0.475, 0.9823, 0.9666], ["Sr", 0.2502, 0.8987, 0.645], ["O", 0.3284, 0.1577, 0.5581], ["O", 0.6564, 0.6782, 0.9239], ["O", 0.7872, 0.836, 0.741], ["Sr", 0.4588, 0.9679, 0.713], ["O", 0.1136, 0.6455, 0.6272], ["In", 0.1392, 0.1649, 0.9426], ["O", 0.0071, 0.8206, 0.6755], ["O", 0.7066, 0.215, 0.7068], ["O", 0.815, 0.5722, 0.7078], ["O", 0.1367, 0.2215, 0.7263], ["Sr", 0.2099, 0.4338, 0.876], ["O", 0.2583, 0.7131, 0.7291], ["O", 0.0189, 0.5205, 0.9681], ["O", 0.4573, 0.8978, 0.6667], ["O", 0.6193, 0.9984, 0.903], ["Sr", 0.0702, 0.654, 0.8118], ["O", 0.1008, 0.4646, 0.6799], ["O", 0.8272, 0.0578, 0.7903], ["In", 0.0886, 0.4455, 0.6398], ["O", 0.7994, 0.7022, 0.8566], ["In", 0.5311, 0.7716, 0.6468], ["Sr", 0.0461, 0.8877, 0.8817], ["O", 0.987, 0.392, 0.8998], ["O", 0.4449, 0.3424, 0.7045], ["O", 0.6734, 0.9455, 0.6234], ["Sr", 0.7692, 0.7786, 0.6967], ["Sr", 0.9212, 0.5652, 0.6649], ["Sr", 0.3033, 0.957, 0.7728], ["Sr", 0.1706, 0.4907, 0.9358], ["O", 0.3951, 0.5582, 0.7512], ["O", 0.609, 0.6583, 0.801], ["O", 0.8278, 0.1628, 0.5614], ["O", 0.4385, 0.3939, 0.8552], ["O", 0.3206, 0.6975, 0.5584], ["Sr", 0.2263, 0.9024, 0.9428], ["Sr", 0.767, 0.6357, 0.7639], ["In", 0.645, 0.3686, 0.7151], ["O", 0.6305, 0.3642, 0.9135], ["O", 0.0274, 0.7828, 0.7721], ["In", 0.8522, 0.8248, 0.9408], ["O", 0.2805, 0.3221, 0.9167], ["O", 0.0223, 0.9848, 0.56], ["O", 0.5353, 0.6407, 0.6755], ["O", 0.0158, 0.4342, 0.774], ["O", 0.2285, 0.1319, 0.6628], ["O", 0.9914, 0.7549, 0.9215], ["Sr", 0.5929, 0.8329, 0.7673], ["Sr", 0.8566, 0.5147, 0.9366], ["Sr", 0.8421, 0.9804, 0.5875], ["Sr", 0.2744, 0.5037, 0.5845], ["Sr", 0.6565, 0.4974, 0.8287], ["O", 0.2906, 0.9911, 0.9019], ["Sr", 0.8542, 0.352, 0.5878], ["O", 0.3372, 0.6626, 0.9675], ["O", 0.8266, 0.6627, 0.9691], ["Sr", 0.5786, 0.6426, 0.8809], ["O", 0.5069, 0.0208, 0.5587], ["O", 0.3227, 0.1633, 0.9661], ["Sr", 0.7474, 0.2304, 0.7626], ["O", 0.6632, 0.3383, 0.5611], ["O", 0.2613, 0.008, 0.7265], ["Sr", 0.4021, 0.3912, 0.6456], ["Sr", 0.3823, 0.8497, 0.8762], ["O", 0.3353, 0.9777, 0.6031], ["Sr", 0.4206, 0.237, 0.8904], ["In", 0.2432, 0.1493, 0.7022], ["Sr", 0.9548, 0.2419, 0.7027], ["O", 0.833, 0.1728, 0.9663], ["O", 0.6903, 0.8355, 0.9685], ["Sr", 0.5155, 0.4394, 0.9447], ["O", 0.0202, 0.5253, 0.5604], ["O", 0.3232, 0.7316, 0.7927], ["In", 0.0059, 0.9902, 0.6536], ["O", 0.2158, 0.4529, 0.8269], ["O", 0.4679, 0.6206, 0.6176], ["Sr", 0.3758, 0.3277, 0.7547], ["O", 0.8462, 0.6713, 0.5613], ["O", 0.1702, 0.3313, 0.6227], ["O", 0.1782, 0.3324, 0.9685], ["O", 0.1455, 0.303, 0.5598], ["Sr", 0.0631, 0.7572, 0.7234], ["O", 0.6598, 0.3473, 0.9683], ["O", 0.3489, 0.645, 0.9018], ["Sr", 0.9143, 0.5389, 0.8727], ["Sr", 0.7037, 0.1154, 0.6553], ["Sr", 0.231, 0.2303, 0.8279], ["Sr", 0.1902, 0.1587, 0.5924], ["Sr", 0.5253, 0.8064, 0.9351], ["O", 0.466, 0.4881, 0.5596], ["Sr", 0.4819, 0.855, 0.5895], ["O", 0.8697, 0.0337, 0.6752], ["O", 0.4993, 0.3209, 0.6107], ["Sr", 0.8678, 0.1297, 0.8912], ["Sr", 0.7796, 0.8924, 0.8294], ["Sr", 0.0854, 0.7802, 0.5831], ["Sr", 0.0059, 0.0253, 0.7632], ["In", 0.483, 0.1693, 0.583], ["O", 0.6306, 0.376, 0.7555], ["O", 0.0122, 0.9322, 0.6165], ["O", 0.5275, 0.7793, 0.8468], ["O", 0.5361, 0.013, 0.7562], ["In", 0.2204, 0.5807, 0.7617], ["O", 0.0196, 0.984, 0.9686], ["O", 0.8614, 0.3479, 0.637], ["Sr", 0.647, 0.1655, 0.9373], ["O", 0.131, 0.7404, 0.8561], ["O", 0.8521, 0.4386, 0.8296], ["Sr", 0.6385, 0.5667, 0.5891]]}, "definitions": "The barrier for holes is the channel's valence edge less the insulator's, and that for electrons is the insulator's conduction edge less the channel's. By our own rule, the glass's valence edge passes over one filled level for every 20 anions, which in oxides usually puts it 0.2 to 0.7 eV under the highest, and with nitrogen can put it further. Its conduction edge passes over up to as many empty levels that are spread over fewer than ten atoms.", "run_times": ["r²SCAN and HSE06 on the channel's crystal (8 atoms): 8 s on 16 vCPUs (Intel Xeon).", "melt, quench and vibrations of the glass with PET-MAD, 6 runs (105 atoms): 1,343 to 1,668 s each on 4 vCPUs (AMD EPYC).", "r²SCAN relaxation of the glass in the DFT code, 6 runs (105 atoms): 202 to 889 s each on 16 vCPUs (AMD EPYC, Intel Xeon).", "levels of the glass in the DFT code, once with HSE06 and twice with dielectric-dependent PBE0, 6 runs (105 atoms): 339 to 580 s each on 16 vCPUs (AMD EPYC, Intel Xeon).", "melt and quench of the insulator on the channel with PET-MAD, 10 runs (285 atoms): 928 to 1,990 s each on 16 vCPUs (AMD EPYC).", "r²SCAN relaxation of the stack in the DFT code, 10 runs (381 atoms): 264 to 814 s each on 16 vCPUs (AMD EPYC, Intel Xeon)."]}